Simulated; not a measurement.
{"formula": "LaPt2InSi", "space_group": "P4/nmm", "property": "orbital make-up of the electronic states", "method": {"name": "r²SCAN, with Löwdin's projections of the states", "program": "our DFT code", "known_error": "In our tests on 61 crystals, our DFT code and VASP agreed within 0.05 eV on a centre and 1 point on a share nine times in ten, but another choice of orbitals often changes a share by 10 to 60% of itself, and typically moves a centre by 0.1 eV, or by 0.3 for an early metal's d and 0.7 for a metal's p."}, "notes": ["Our DFT code projects the states on free atoms' orbitals, made orthogonal by Löwdin's method, and our own script averages over energy, so counts and shares are approximate.", "A shell's centre is the mean energy of the middle 80% of its filled states, over all its element's atoms, and its marks are the means around their 10% and 90% points. Its count includes its share of the bonds, so a formally empty shell has one too.", "Energies are from the Fermi level, and states are counted down to −12 eV, or −17 for La 5d, In 5s, In 5p and Si 3p. A shell may have gaps between its marks, so its centre is a mean and needn't be a level. Weight in a distant band can pull a mark far out, and the centre too.", "Densities of states are of both spins, and are converged to about 5%, except beside narrow peaks and in dips. Those at the Fermi level are averaged over about 0.1 eV, so beside a steep edge they take in its tail.", "The rest of the states lies in shells that aren't named, such as most elements' outer s, or in no orbital, as between the atoms. Most metals' empty p shells aren't projected on, so their neighbours' counts and shares take in part of that weight.", "The d shell of La is wide enough to take in part of the neighbours' states, so its weight in the filled states and at the Fermi level can be too high.", "The f shell of La is empty in the free atom, so its count is mixed in from other states, and its weight in the filled states and at the Fermi level depends much on the projection.", "These states are calculated without spin–orbit coupling, which would split In 5p and Pt 5d."], "structure": {"origin_choice": 2, "cell": {"a": 4.339, "c": 10.764}, "sites": [["La", "2c", 0.25, 0.25, 0.2361], ["Pt", "2a", 0.75, 0.25, 0], ["Pt", "2c", 0.25, 0.25, 0.6671], ["In", "2b", 0.75, 0.25, 0.5], ["Si", "2c", 0.25, 0.25, 0.886]], "relaxed_in": "r²SCAN", "starting_structure": "a calculated one from the Open Quantum Materials Database"}, "values": {"filled_shells": {"La 5d": {"electrons_per_atom": 2.0, "centre_eV": -2.82, "lower_mark_eV": -7.2, "upper_mark_eV": -0.3}, "La 4f": {"electrons_per_atom": 0.2, "centre_eV": -2.22, "lower_mark_eV": -5.0, "upper_mark_eV": -0.2}, "Pt 5d": {"electrons_per_atom": 9.0, "centre_eV": -3.77, "lower_mark_eV": -5.6, "upper_mark_eV": -2.1}, "In 5s": {"electrons_per_atom": 1.1, "centre_eV": -5.85, "lower_mark_eV": -8.7, "upper_mark_eV": -1.4}, "In 5p": {"electrons_per_atom": 2.1, "centre_eV": -3.12, "lower_mark_eV": -7.2, "upper_mark_eV": -0.3}, "Si 3p": {"electrons_per_atom": 2.8, "centre_eV": -4.11, "lower_mark_eV": -6.4, "upper_mark_eV": -0.6}}, "states_at_the_fermi_level_per_eV_per_atom": 0.6, "mean_states_per_eV_per_atom_in_ranges_from_the_fermi_level": {"−1.5 to 0 eV": 0.51, "−0.3 to 0 eV": 0.62, "0 to 0.3 eV": 0.54, "0 to 1.5 eV": 0.43}, "shares_at_the_fermi_level_percent": {"La 5d": 28, "Pt 5d": 22, "In 5p": 21, "Si 3p": 15, "La 4f": 3, "In 5s": 1, "the rest": 10}, "states_at_the_fermi_level_per_eV_per_atom_of_its_element": {"La 5d": 0.83, "La 4f": 0.088, "Pt 5d": 0.34, "In 5s": 0.037, "In 5p": 0.63, "Si 3p": 0.46}}, "ground_state": {"method": "r²SCAN", "program": "our DFT code", "energy_above_hull_meV_per_atom": 0, "magnetic_order": "none"}, "notes_on_the_results": {"notes": ["Within 1.5 eV of the Fermi level the density of states, per eV and atom and averaged over about 0.1 eV, is highest (0.81) at −0.65 eV. It stays above half of that from −0.93 to +0.78 eV. Within 1.5 eV of the Fermi level it is lowest (0.26) at −1.30 eV."]}, "run_times": {"this_property": ["Our DFT code, r²SCAN single point with density of states (10 atoms, 256 k-points, 1,350-point k-mesh for the density of states): 15 s on 16 vCPUs (AMD EPYC)."]}}